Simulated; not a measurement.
{"conductor": "NiAl (CsCl type)", "boundary": "Σ3 (111)[1-10] symmetric tilt boundary", "disorientation_deg": 60.0, "guest": "O as an interstitial", "series": ["The resistance that guests add to the Σ3 (111)[1-10] symmetric tilt boundary of NiAl (CsCl type)", "The resistance that O adds to conductors' grain boundaries"], "method": "Landauer transmission at zero bias between two semi-infinite perfect crystals, from plane-wave PAW DFT in our DFT code, in r²SCAN, PBEsol and LAK (the meta-GGA of Lebeda, Aschebrock and Kümmel), all on one structure. The junction's potential comes from a slab of 62 atoms, with about 15 Å or more of each crystal, k-points that span 38 Å or more, a Gaussian smearing of 0.1 eV and no search for lower electronic states. Each crystal's potential comes from a bulk run of its own. The plane waves fade out smoothly around 540 eV in r²SCAN, 510 eV in PBEsol and 570 eV in LAK. The conductance per area, G, is averaged over the electrons' energies at 300 K, with the atoms at rest, and is summed over 963 inequivalent k-points in r²SCAN, which the program refined. With G₁ and G₂ the perfect crystals' ballistic conductances, the specific resistance is 1/G − (1/G₁ + 1/G₂)/2, a formula that takes the arriving electrons' directions to be randomised. 1 fΩ m² is 10⁻¹⁵ Ω m². Those sizes and methods are of the cell with 7.04 guests per nm². The clean boundary has the same cutoffs, in its own repeat.", "structure_found_by": "The clean boundary is flat, ordered and at 0 K. 665 trials on interatomic potentials, ranked by the learned potential PET-MAD, proposed its forms, at the crystal's own composition. r²SCAN relaxed the best in a periodic bicrystal, whose boundaries are about 14 Å apart, and this is the lowest that ended soundly, or the simplest that ties with it. It was then set between two perfect crystals at r²SCAN's lattice, which were held at the offset of that bicrystal's grains, and r²SCAN relaxed the 21 Å between them again, in a slab with about 7 Å or more of each. At 1.76 guests per nm², a learned potential proposed the guest's sites, r²SCAN relaxed 5 of them, and the lowest sound one was taken. Each denser cell starts from that site in a smaller repeat, with no new search, so it needn't be the lowest form at its coverage, and whether it would form wasn't calculated. Every cell was relaxed as a bicrystal with guests at one of its two boundaries, whose grains could part and slide, and then between perfect crystals as the clean one was. The guests are an ordered array, and not a random one. The dilute guest had no moment over 0.1 μB, so no cell has spin.", "tests": "On 15 ordered grain boundaries in 11 conductors, 25 Å of each crystal in the slab changed the resistance by at most 0.5%. Relaxing a region about 10 Å thicker around each of those boundaries changed its resistance by at most 2%. As a second code, SIESTA with TBtrans repeated 200 of our smaller ordered boundaries in PBEsol, on the same structures and by the same formula. Of those, 95 had a guest, and 183 were drawn at random. It gave no result on 2 more. Our DFT code's whole resistance differed from SIESTA's by a median 1.3%, and by at most 20%. In seven null tests, in which the guest was the host's own atom in a shaken supercell, the resistance came within 1.5% of the clean boundary's, and our margin for a real change is twice that. Without the refined run, what the guests add in the main method moved by a median 0.2% of the clean boundary's resistance, and by at most 3%, in 51 cells of 19 cases. A null test at copper's coherent twin was then 3.6% off, so without that run the margin is 7% at a boundary that reflects under a tenth.", "lab_check": "We found no usable measurement of what a known amount of an impurity adds to a boundary's resistance. On elemental metals' clean boundaries this method missed its lab check, as in earlier studies, since real polycrystals resisted up to several times as much.", "the_dilute_site": {"about": "In r²SCAN, PBEsol and RPBE, on r²SCAN's structures, scaled to each method's lattice, at a fixed length and at 0 K. A negative energy favours the boundary over the guest's lowest such site in the bulk. In 20 tests, twice the area moved such an energy by about 0.04 eV on average (3 to 6% of the mean size), and by 0.2 eV at most. The lab check above isn't of these energies.", "sort": "an added atom", "distance_from_the_boundary's_plane_A": 0.0, "segregation_energy_eV": {"r²SCAN": -1.41, "PBEsol": -1.32, "RPBE": -1.21}}, "by_coverage": [{"guests_per_nm2": 1.76, "guests'_spacing_along_their_rows_and_between_those_A": [8.1, 7.0], "doubts": ["Some of these results are doubtful; see the notes after them."], "results": {"r²SCAN": {"specific_resistance_fOhm_m2": 0.802, "conductance_per_fOhm_m2": 0.579, "perfect_crystal's_ballistic_conductance_per_fOhm_m2": 1.08, "percent_of_channels_reflected": 46.4, "program's_estimate_of_the_k_sum's_error_in_the_conductance_percent": 0.8}, "PBEsol": {"specific_resistance_fOhm_m2": 0.764, "conductance_per_fOhm_m2": 0.5931, "perfect_crystal's_ballistic_conductance_per_fOhm_m2": 1.08, "percent_of_channels_reflected": 45.3, "program's_estimate_of_the_k_sum's_error_in_the_conductance_percent": 0.8}, "LAK": {"specific_resistance_fOhm_m2": 0.838, "conductance_per_fOhm_m2": 0.5665, "perfect_crystal's_ballistic_conductance_per_fOhm_m2": 1.08, "percent_of_channels_reflected": 47.5, "program's_estimate_of_the_k_sum's_error_in_the_conductance_percent": 0.8}}, "clean_boundary's_specific_resistance_fOhm_m2": {"r²SCAN": 0.7, "PBEsol": 0.679, "LAK": 0.718}, "added_resistance_fOhm_m2": {"r²SCAN": 0.102, "PBEsol": 0.085, "LAK": 0.12}, "added_as_percent_of_the_clean": {"r²SCAN": 15, "PBEsol": 12, "LAK": 17}, "agreement": "All 3 methods with a value have it raise the resistance, by 12% to 17%.", "in_r²SCAN": {"guest's_neighbours_within_1.25_times_its_shortest_bonds_A": {"Al": [1.86, 1.96, 1.97], "Ni": [2.02, 2.02]}, "widening_over_the_clean_boundary_A": 0.05, "grains'_slide_from_the_start_A": 0.0, "largest_change_in_a_distance_under_3.5_A_from_the_start_A": 0.01, "guest's_Bader_charge_e": -1.66}, "notes_on_the_results": {"doubts": ["In r²SCAN and PBEsol and LAK this cell or the clean one lacks the second, refined self-consistent run, so their difference is less sure."]}}, {"guests_per_nm2": 3.52, "guests'_spacing_along_their_rows_and_between_those_A": [4.0, 7.0], "doubts": ["Some of these results are doubtful; see the notes after them."], "results": {"r²SCAN": {"specific_resistance_fOhm_m2": 0.902, "conductance_per_fOhm_m2": 0.5471, "perfect_crystal's_ballistic_conductance_per_fOhm_m2": 1.08, "percent_of_channels_reflected": 49.4, "program's_estimate_of_the_k_sum's_error_in_the_conductance_percent": 0.7}, "PBEsol": {"specific_resistance_fOhm_m2": 0.863, "conductance_per_fOhm_m2": 0.5601, "perfect_crystal's_ballistic_conductance_per_fOhm_m2": 1.08, "percent_of_channels_reflected": 48.3, "program's_estimate_of_the_k_sum's_error_in_the_conductance_percent": 0.7}, "LAK": {"specific_resistance_fOhm_m2": 0.947, "conductance_per_fOhm_m2": 0.5335, "perfect_crystal's_ballistic_conductance_per_fOhm_m2": 1.08, "percent_of_channels_reflected": 50.5, "program's_estimate_of_the_k_sum's_error_in_the_conductance_percent": 0.7}}, "clean_boundary's_specific_resistance_fOhm_m2": {"r²SCAN": 0.7, "PBEsol": 0.679, "LAK": 0.718}, "added_resistance_fOhm_m2": {"r²SCAN": 0.203, "PBEsol": 0.184, "LAK": 0.229}, "added_as_percent_of_the_clean": {"r²SCAN": 29, "PBEsol": 27, "LAK": 32}, "agreement": "All 3 methods with a value have it raise the resistance, by 27% to 32%.", "in_r²SCAN": {"guest's_neighbours_within_1.25_times_its_shortest_bonds_A": {"Al": [1.95, 1.99, 1.99, 2.11], "Ni": [2.03, 2.03]}, "widening_over_the_clean_boundary_A": 0.05, "grains'_slide_from_the_start_A": 0.01, "largest_change_in_a_distance_under_3.5_A_from_the_start_A": 0.36, "guest's_Bader_charge_e": -1.73}, "notes_on_the_results": {"doubts": ["In r²SCAN and PBEsol and LAK this cell or the clean one lacks the second, refined self-consistent run, so their difference is less sure."]}}, {"guests_per_nm2": 7.04, "guests'_spacing_along_their_rows_and_between_those_A": [4.0, 3.5], "doubts": ["Some of these results are doubtful; see the notes after them."], "results": {"r²SCAN": {"specific_resistance_fOhm_m2": 0.931, "conductance_per_fOhm_m2": 0.5382, "perfect_crystal's_ballistic_conductance_per_fOhm_m2": 1.08, "percent_of_channels_reflected": 50.1, "program's_estimate_of_the_k_sum's_error_in_the_conductance_percent": 0.6}, "PBEsol": {"specific_resistance_fOhm_m2": 0.894, "conductance_per_fOhm_m2": 0.5501, "perfect_crystal's_ballistic_conductance_per_fOhm_m2": 1.08, "percent_of_channels_reflected": 49.2, "program's_estimate_of_the_k_sum's_error_in_the_conductance_percent": 0.5}, "LAK": {"specific_resistance_fOhm_m2": 0.966, "conductance_per_fOhm_m2": 0.5284, "perfect_crystal's_ballistic_conductance_per_fOhm_m2": 1.08, "percent_of_channels_reflected": 51.0, "program's_estimate_of_the_k_sum's_error_in_the_conductance_percent": 0.6}}, "clean_boundary's_specific_resistance_fOhm_m2": {"r²SCAN": 0.7, "PBEsol": 0.679, "LAK": 0.718}, "added_resistance_fOhm_m2": {"r²SCAN": 0.231, "PBEsol": 0.215, "LAK": 0.248}, "added_as_percent_of_the_clean": {"r²SCAN": 33, "PBEsol": 32, "LAK": 35}, "agreement": "All 3 methods with a value have it raise the resistance, by 32% to 35%.", "in_r²SCAN": {"guest's_neighbours_within_1.25_times_its_shortest_bonds_A": {"Ni": [1.97, 1.97], "Al": [2.03, 2.03, 2.05, 2.06]}, "widening_over_the_clean_boundary_A": 0.11, "grains'_slide_from_the_start_A": 0.01, "largest_change_in_a_distance_under_3.5_A_from_the_start_A": 0.44, "guest's_Bader_charge_e": -1.68}, "notes_on_the_results": {"doubts": ["In r²SCAN and PBEsol and LAK this cell or the clean one lacks the second, refined self-consistent run, so their difference is less sure."]}}], "the_boundary": {"about": "In r²SCAN, for the clean boundary in the periodic bicrystal. A bond joins unlike atoms within 3.1 Å. An atom is disturbed if its neighbours lie, as a root mean square, over a tenth of the shortest bond from their places in either grain.", "lattice_constants_A": [2.864, 2.864, 2.864], "energy_J_m2": 0.834, "excess_volume_A3_per_A2": 0.34, "repeat's_area_A2": 14.2, "the_boundary's_plane_is": "a mirror", "disturbed_atoms_per_nm2": 35.2, "net_bonds_missing_per_nm2": 14.1, "shortest_distances_A": {"bicrystal": {"Al–Al": 2.83, "Al–Ni": 2.34, "Ni–Ni": 2.36}, "bulk": {"Al–Al": 2.86, "Al–Ni": 2.48, "Ni–Ni": 2.86}}}, "structure_at_7.04_guests_per_nm2": {"guest's_place_among_the_atoms_between_counted_from_0": 13, "repeat_in_the_plane_A": [[4.05, 0.0, 0.0], [2.025, 3.5074, 0.0]], "lower_crystal": {"fills_the_heights_below_A": 3.064, "vectors_A": [[-2.025, 3.5074, 0.0], [-4.05, 0.0, 0.0], [-2.025, 1.1691, 1.6534]], "atoms_A": [["Ni", 3.025, 1.77, 4.304], ["Al", 3.025, 1.77, 6.784]]}, "atoms_between_A": [["Al", 5.05, 2.937, 3.472], ["Ni", 3.025, 1.765, 4.305], ["Al", 1.0, 0.599, 5.127], ["Ni", 5.05, 2.936, 5.948], ["Al", 3.025, 1.774, 6.788], ["Ni", 1.0, 0.614, 7.591], ["Al", 5.05, 2.939, 8.448], ["Ni", 3.025, 1.767, 9.273], ["Al", 1.0, 0.585, 10.03], ["Ni", 5.05, 2.897, 11.019], ["Al", 3.025, 1.735, 11.779], ["Ni", 1.0, 0.652, 12.363], ["Al", 5.05, 2.786, 13.624], ["O", 3.026, 2.64, 13.624], ["Ni", 0.999, 0.652, 14.884], ["Al", 3.025, 1.734, 15.468], ["Ni", 5.05, 2.897, 16.228], ["Al", 1.0, 0.585, 17.217], ["Ni", 3.025, 1.767, 17.974], ["Al", 5.05, 2.939, 18.8], ["Ni", 1.0, 0.614, 19.657], ["Al", 3.025, 1.774, 20.459], ["Ni", 5.05, 2.936, 21.3], ["Al", 1.0, 0.599, 22.121], ["Ni", 3.025, 1.765, 22.943], ["Al", 5.05, 2.937, 23.776]], "upper_crystal": {"fills_the_heights_above_A": 24.183, "vectors_A": [[2.025, -3.5074, 0.0], [4.05, 0.0, 0.0], [2.025, -1.1691, 1.6534]], "atoms_A": [["Ni", 3.025, 1.77, 17.983], ["Al", 3.025, 1.77, 20.463]]}}, "run_times": ["r²SCAN relaxation between two leads, in our DFT code, 2 runs (41 to 42 atoms): 14 to 215 s each on 16 vCPUs (AMD EPYC, Intel Xeon Platinum 8488C).", "r²SCAN relaxation of a bicrystal and its third vector, in our DFT code, 2 runs (128 to 129 atoms): 17 to 127 s each on 32 vCPUs (Intel Xeon).", "r²SCAN relaxation between two leads, in our DFT code (165 atoms): 17 s on one H100.", "r²SCAN transmission in our DFT code, 2 runs (123 to 245 atoms): 114 to 284 s each on one H100.", "PBEsol transmission in our DFT code, 2 runs (123 to 245 atoms): 85 to 211 s each on one H100.", "LAK transmission in our DFT code, 2 runs (123 to 245 atoms): 153 to 328 s each on one H100.", "r²SCAN transmission in our DFT code, 2 runs (61 to 62 atoms): 152 to 1,532 s each on 16 vCPUs (Intel Xeon, Intel Xeon 6975P-C).", "PBEsol transmission in our DFT code, 2 runs (61 to 62 atoms): 364 to 5,651 s each on 16 vCPUs (Intel Xeon).", "LAK transmission in our DFT code, 2 runs (61 to 62 atoms): 148 to 1,073 s each on 16 vCPUs (AMD EPYC, AMD EPYC 9755).", "r²SCAN relaxation of a bicrystal and its third vector, in our DFT code, 4 runs (32 to 65 atoms): 20 to 81 s each on 16 vCPUs (AMD EPYC 9755, AMD EPYC 9R45, Intel Xeon, Intel Xeon 6975P-C).", "r²SCAN relaxation between two leads, in our DFT code (83 atoms): 147 s on 32 vCPUs (Intel Xeon)."]}